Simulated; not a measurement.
{"formula": "MnGe2Te2F2", "space_group": "P-4m2", "property": "magnetic ordering temperature, exchange couplings and magnons", "method": {"name": "r²SCAN linear response, with a classical Monte Carlo", "program": "The DFT code and UppASD 6.0.2"}, "notes": ["The spins are turned slightly, with all the electrons free to relax, and the energy is mapped on E = −Σ J e·e over pairs of unit vectors, so a positive J favours parallel spins.", "The magnons are from linear spin-wave theory without anisotropy.", "The Curie–Weiss temperature is much rougher than an ordering temperature, and can have the wrong sign where couplings compete.", "A coupling's neighbours are the number of such pairs that an atom of its first site has, on average.", "With the same couplings, quantum spins S would have mean-field and Curie–Weiss temperatures (S + 1)/S times as large as these classical ones.", "The values leave out spin–orbit coupling.", "The remaining notes are on the crystal's structure and ground state.", "r²SCAN can choose the wrong magnetic order, or give one to a crystal that really has none."], "caution": "Some of these results are doubtful; see the notes after them.", "structure": {"cell": {"a": 3.936, "c": 9.434}, "sites": [["Mn", "1a", 0, 0, 0], ["Ge", "2g", 0, 0.5, 0.3561], ["Te", "2g", 0, 0.5, 0.8032], ["F", "1c", 0.5, 0.5, 0.5], ["F", "1d", 0, 0, 0.5]], "relaxed_in": "r²SCAN", "starting_structure": "a calculated one from the Open Quantum Materials Database"}, "values": {"neel_temperature_K": 145, "mean_field_temperature_K": 317, "curie_weiss_temperature_K": -413, "model_keeps_the_order": true, "magnon_bandwidth_meV": 33, "fastest_magnon_speed_km_per_s": 14, "slowest_magnon_speed_km_per_s": 3.6, "mean_spins_with_what_they_induce_μB": {"Mn": 4.84}, "chief_couplings": [{"pair": "Mn–Mn", "distance_Å": 3.94, "neighbours": 4, "spins": "opposed", "J_meV": -23.2}, {"pair": "Mn–Mn", "distance_Å": 5.57, "neighbours": 4, "spins": "parallel", "J_meV": -2.6}, {"pair": "Mn–Mn", "distance_Å": 7.87, "neighbours": 4, "spins": "parallel", "J_meV": -0.6}, {"pair": "Mn–Mn", "distance_Å": 10.95, "neighbours": 8, "spins": "opposed", "J_meV": -0.05}]}, "ground_state": {"method": "r²SCAN", "program": "dft", "energy_above_hull_meV_per_atom": 435, "magnetic_order": "antiferromagnetic"}, "notes_on_the_results": {"notes": ["In this calculation it is an insulator.", "All of one atom's couplings add up to: Mn +81.9 meV. In such a sum each counts as positive where it favours this order. The model fades them out between 7 and 14 Å, and each sum is of the faded ones, though the chief couplings are given whole. In the model, parallel spins lie 94 meV per spin above this order, with the structure held.", "In the model this order is stable against every small turn, so no spiral, canting or other order lies lower.", "In one direction its order has next to no stiffness, since its layers or chains are hardly coupled or since couplings cancel, and a lone layer or chain of such spins never quite orders. So the Monte Carlo's figure is only an estimate: the temperature at which the order spreads across the finite sample that was simulated, or across one of its layers. Whether and where the real crystal orders would depend on its anisotropy and on quantum fluctuations, which are left out.", "The response is on a k-mesh of 147 points, with a smearing of 0.05 eV.", "For Cr, Mn, Fe and Ni, r²SCAN's couplings are usually too strong (judging by Alaei et al., arXiv:2504.15764). Classical spins order too low, which partly hides that in the temperature.", "The remaining notes are on the crystal's structure and ground state.", "Without a U, the gap in r²SCAN of a compound with moments on an open d shell can be several times too narrow."]}, "run_times": {"this_property": ["r²SCAN single point (14 atoms, 75 k-points, spin-polarised, light settings): 13 s on 4 vCPUs (AMD EPYC).", "r²SCAN single point with exchange couplings (14 atoms, 147 k-points, spin-polarised): 7.7 min on 16 vCPUs (Intel Xeon).", "UppASD, classical Heisenberg Monte Carlo temperature scan with the model's ground state and spin waves (2 spins and 78 couplings per cell, supercells of some thousands of spins): 3.0 min on 2 vCPUs (AMD EPYC).", "Together these used 2.2 vCPU-hours."]}}